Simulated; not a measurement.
{"series": "recombinative desorption, as the crystal changes (reaction: CH₃* + H* → CH₄(g); face: (001)-2×4 with mixed dimers; cover of the other sites: none; site: the two atoms of one dimer)", "what_changes": "the crystal", "about": "These values are gathered from the members' own records, and the series may have further members that aren't given here. A pair of members is compared in the methods that have both. The methods disagree on it if two put it in opposite orders, each by more than any stated margin, and it's otherwise too close to tell if one is within that margin. Signs are counted likewise. A percentage is null where the mean size is within the margin. Agreement between methods doesn't show that they're right.", "quantities": [{"quantity": "the barrier from the lowest earlier minimum on the surface to the saddle, in eV", "methods_and_checks": ["Plane-wave PAW DFT on slabs in the DFT code, with no zero-point terms. A learned potential proposed the structures, r²SCAN+rVV10 converged them, and any other method is a single point on those. This sort of step missed our check against measurements. Against 6 measured barriers to the desorption of H₂ from Si, Ge and diamond, and of HCl and HBr from Ge, with zero-point terms added and the lowest of our mechanisms for each, r²SCAN+rVV10 was off by 0.33 eV on average (15% of their mean size), and too high in 4. On the same structures the error was 0.34 eV (15%) in HSE06-D3(BJ), 0.43 eV (19%) in rev-vdW-DF2, 0.49 eV (21%) in RPBE. Of 8 differences over 0.3 eV between those cases, r²SCAN+rVV10 had the right sign in 8, and was off by 0.63 eV (39%) on average. Most of the references rest on desorption peaks with an assumed prefactor, and are uncertain by about 15%. The largest misses, on diamond, are each for one mechanism. RPBE has no dispersion term, so can put a state that dispersion binds, as it does a large adsorbed molecule, far too high. The methods' agreement is therefore also counted without it."], "members": [{"member": "GaP, at the two atoms of one dimer (Ga–CH₃ and P–H)", "note": "Its own record lists a doubt.", "r²SCAN+rVV10": 1.6, "HSE06-D3(BJ)": 1.67, "rev-vdW-DF2": 1.57, "RPBE": 1.6, "ωB97M-V": 1.88}, {"member": "InP, at the two atoms of one dimer (In–CH₃ and P–H)", "r²SCAN+rVV10": 1.54, "HSE06-D3(BJ)": 1.62, "rev-vdW-DF2": 1.51, "RPBE": 1.57, "ωB97M-V": 1.84}], "agreement": {"margin": 0.03, "all methods but RPBE": {"on_each_member's_sign": {"agree": 2, "disagree": 0}, "on_each_pair's_order": {"agree": 1, "disagree": 0}}, "all methods": {"on_each_member's_sign": {"agree": 2, "disagree": 0}, "on_each_pair's_order": {"agree": 0, "disagree": 0, "too_close_to_tell": 1}}, "HSE06-D3(BJ) against r²SCAN+rVV10": {"on_each_member's_sign": {"agree": 2, "disagree": 0}, "on_each_pair's_order": {"agree": 1, "disagree": 0}, "mean_difference": 0.075, "mean_absolute_difference_as_percent_of_the_mean_size": 4.8, "mean_absolute_difference_in_changes_between_members_as_percent_of_their_mean_size": 16.7}, "rev-vdW-DF2 against r²SCAN+rVV10": {"on_each_member's_sign": {"agree": 2, "disagree": 0}, "on_each_pair's_order": {"agree": 1, "disagree": 0}, "mean_difference": -0.03, "mean_absolute_difference_as_percent_of_the_mean_size": 1.9, "mean_absolute_difference_in_changes_between_members_as_percent_of_their_mean_size": 0.0}, "ωB97M-V against r²SCAN+rVV10": {"on_each_member's_sign": {"agree": 2, "disagree": 0}, "on_each_pair's_order": {"agree": 1, "disagree": 0}, "mean_difference": 0.29, "mean_absolute_difference_as_percent_of_the_mean_size": 18.5, "mean_absolute_difference_in_changes_between_members_as_percent_of_their_mean_size": 33.3}, "RPBE against r²SCAN+rVV10": {"on_each_member's_sign": {"agree": 2, "disagree": 0}, "on_each_pair's_order": {"agree": 0, "disagree": 0, "too_close_to_tell": 1}, "mean_difference": 0.015, "mean_absolute_difference_as_percent_of_the_mean_size": 1.0, "mean_absolute_difference_in_changes_between_members_as_percent_of_their_mean_size": 50.0}}}, {"quantity": "the largest rise on the whole way from the reactants to the products, any desorption included, in eV", "methods_and_checks": ["Plane-wave PAW DFT on slabs in the DFT code, with no zero-point terms. A learned potential proposed the structures, r²SCAN+rVV10 converged them, and any other method is a single point on those. This sort of step missed our check against measurements. Against 6 measured barriers to the desorption of H₂ from Si, Ge and diamond, and of HCl and HBr from Ge, with zero-point terms added and the lowest of our mechanisms for each, r²SCAN+rVV10 was off by 0.33 eV on average (15% of their mean size), and too high in 4. On the same structures the error was 0.34 eV (15%) in HSE06-D3(BJ), 0.43 eV (19%) in rev-vdW-DF2, 0.49 eV (21%) in RPBE. Of 8 differences over 0.3 eV between those cases, r²SCAN+rVV10 had the right sign in 8, and was off by 0.63 eV (39%) on average. Most of the references rest on desorption peaks with an assumed prefactor, and are uncertain by about 15%. The largest misses, on diamond, are each for one mechanism. RPBE has no dispersion term, so can put a state that dispersion binds, as it does a large adsorbed molecule, far too high. The methods' agreement is therefore also counted without it."], "members": [{"member": "GaP, at the two atoms of one dimer (Ga–CH₃ and P–H)", "note": "Its own record lists a doubt.", "r²SCAN+rVV10": 1.6, "HSE06-D3(BJ)": 1.67, "rev-vdW-DF2": 1.57, "RPBE": 1.6, "ωB97M-V": 1.88}, {"member": "InP, at the two atoms of one dimer (In–CH₃ and P–H)", "r²SCAN+rVV10": 1.54, "HSE06-D3(BJ)": 1.62, "rev-vdW-DF2": 1.51, "RPBE": 1.57, "ωB97M-V": 1.84}], "agreement": {"margin": 0.03, "all methods but RPBE": {"on_each_member's_sign": {"agree": 2, "disagree": 0}, "on_each_pair's_order": {"agree": 1, "disagree": 0}}, "all methods": {"on_each_member's_sign": {"agree": 2, "disagree": 0}, "on_each_pair's_order": {"agree": 0, "disagree": 0, "too_close_to_tell": 1}}, "HSE06-D3(BJ) against r²SCAN+rVV10": {"on_each_member's_sign": {"agree": 2, "disagree": 0}, "on_each_pair's_order": {"agree": 1, "disagree": 0}, "mean_difference": 0.075, "mean_absolute_difference_as_percent_of_the_mean_size": 4.8, "mean_absolute_difference_in_changes_between_members_as_percent_of_their_mean_size": 16.7}, "rev-vdW-DF2 against r²SCAN+rVV10": {"on_each_member's_sign": {"agree": 2, "disagree": 0}, "on_each_pair's_order": {"agree": 1, "disagree": 0}, "mean_difference": -0.03, "mean_absolute_difference_as_percent_of_the_mean_size": 1.9, "mean_absolute_difference_in_changes_between_members_as_percent_of_their_mean_size": 0.0}, "ωB97M-V against r²SCAN+rVV10": {"on_each_member's_sign": {"agree": 2, "disagree": 0}, "on_each_pair's_order": {"agree": 1, "disagree": 0}, "mean_difference": 0.29, "mean_absolute_difference_as_percent_of_the_mean_size": 18.5, "mean_absolute_difference_in_changes_between_members_as_percent_of_their_mean_size": 33.3}, "RPBE against r²SCAN+rVV10": {"on_each_member's_sign": {"agree": 2, "disagree": 0}, "on_each_pair's_order": {"agree": 0, "disagree": 0, "too_close_to_tell": 1}, "mean_difference": 0.015, "mean_absolute_difference_as_percent_of_the_mean_size": 1.0, "mean_absolute_difference_in_changes_between_members_as_percent_of_their_mean_size": 50.0}}}, {"quantity": "the reaction energy, in eV", "methods_and_checks": ["Plane-wave PAW DFT on slabs in the DFT code, with no zero-point terms. A learned potential proposed the structures, r²SCAN+rVV10 converged them, and any other method is a single point on those. This sort of step missed our check against measurements. Against 6 measured barriers to the desorption of H₂ from Si, Ge and diamond, and of HCl and HBr from Ge, with zero-point terms added and the lowest of our mechanisms for each, r²SCAN+rVV10 was off by 0.33 eV on average (15% of their mean size), and too high in 4. On the same structures the error was 0.34 eV (15%) in HSE06-D3(BJ), 0.43 eV (19%) in rev-vdW-DF2, 0.49 eV (21%) in RPBE. Of 8 differences over 0.3 eV between those cases, r²SCAN+rVV10 had the right sign in 8, and was off by 0.63 eV (39%) on average. Most of the references rest on desorption peaks with an assumed prefactor, and are uncertain by about 15%. The largest misses, on diamond, are each for one mechanism. RPBE has no dispersion term, so can put a state that dispersion binds, as it does a large adsorbed molecule, far too high. The methods' agreement is therefore also counted without it."], "members": [{"member": "GaP, at the two atoms of one dimer (Ga–CH₃ and P–H)", "note": "Its own record lists a doubt.", "r²SCAN+rVV10": 0.18, "HSE06-D3(BJ)": 0.2, "rev-vdW-DF2": 0.06, "RPBE": -0.2, "ωB97M-V": 0.21}, {"member": "InP, at the two atoms of one dimer (In–CH₃ and P–H)", "r²SCAN+rVV10": -0.11, "HSE06-D3(BJ)": -0.08, "rev-vdW-DF2": -0.21, "RPBE": -0.41, "ωB97M-V": -0.03}], "agreement": {"margin": 0.03, "all methods but RPBE": {"on_each_member's_sign": {"agree": 1, "disagree": 0, "too_close_to_tell": 1}, "on_each_pair's_order": {"agree": 1, "disagree": 0}}, "all methods": {"on_each_member's_sign": {"agree": 0, "disagree": 1, "too_close_to_tell": 1}, "on_each_pair's_order": {"agree": 1, "disagree": 0}}, "HSE06-D3(BJ) against r²SCAN+rVV10": {"on_each_member's_sign": {"agree": 2, "disagree": 0}, "on_each_pair's_order": {"agree": 1, "disagree": 0}, "mean_difference": 0.025, "mean_absolute_difference_as_percent_of_the_mean_size": 17.2, "mean_absolute_difference_in_changes_between_members_as_percent_of_their_mean_size": 3.4}, "rev-vdW-DF2 against r²SCAN+rVV10": {"on_each_member's_sign": {"agree": 2, "disagree": 0}, "on_each_pair's_order": {"agree": 1, "disagree": 0}, "mean_difference": -0.11, "mean_absolute_difference_as_percent_of_the_mean_size": 75.9, "mean_absolute_difference_in_changes_between_members_as_percent_of_their_mean_size": 6.9}, "ωB97M-V against r²SCAN+rVV10": {"on_each_member's_sign": {"agree": 1, "disagree": 0, "too_close_to_tell": 1}, "on_each_pair's_order": {"agree": 1, "disagree": 0}, "mean_difference": 0.055, "mean_absolute_difference_as_percent_of_the_mean_size": 37.9, "mean_absolute_difference_in_changes_between_members_as_percent_of_their_mean_size": 17.2}, "RPBE against r²SCAN+rVV10": {"on_each_member's_sign": {"agree": 1, "disagree": 1}, "on_each_pair's_order": {"agree": 1, "disagree": 0}, "mean_difference": -0.34, "mean_absolute_difference_as_percent_of_the_mean_size": 234.5, "mean_absolute_difference_in_changes_between_members_as_percent_of_their_mean_size": 27.6}}}]}